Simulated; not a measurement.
{"formula": "Ca4LaO(BO3)3", "space_group": "Cm", "property": "point defect", "of": {"defect": "Si on B's site", "site": ["B", "4b", 0.3128, 0.1958, 0.7578]}, "method": {"name": "r²SCAN supercell at one k-point, searched from several starting structures in PBEsol, corrected for its size, and set against HSE06's band edges", "program": "VASP 6.6.1, with our DFT code for the band edges and the permittivity, and pydefect 0.10.1 for the correction"}, "notes": ["The remaining notes are on the crystal's structure and ground state.", "The gap in r²SCAN is typically 20 to 30% too narrow, by our tests."], "caution": "Some of these results are doubtful; see the notes after them.", "structure": {"cell": {"a": 8.147, "b": 16.047, "c": 3.628, "beta": 101.4}, "sites": [["Ca", "4b", 0, 0.1144, 0], ["Ca", "4b", 0.1287, 0.3186, 0.3381], ["La", "2a", 0.3532, 0, 0.6652], ["B", "2a", 0.7412, 0, 0.3764], ["B", "4b", 0.3128, 0.1958, 0.7578], ["O", "2a", 0.1734, 0, 0.0818], ["O", "2a", 0.5683, 0, 0.279], ["O", "4b", 0.1601, 0.1687, 0.5588], ["O", "4b", 0.322, 0.2707, 0.9453], ["O", "4b", 0.326, 0.4252, 0.4247], ["O", "4b", 0.4554, 0.1485, 0.7631]], "relaxed_in": "r²SCAN", "starting_structure": "a measured one from the Crystallography Open Database"}, "values": {"host_band_gap_eV": 6.06, "stable_charges": null, "transition_levels": [{"charges": "+1/0", "above_valence_band_eV": null, "below_conduction_band_eV": null}, {"charges": "0/-1", "above_valence_band_eV": null, "below_conduction_band_eV": null}], "formation_energy_with_fermi_level_at_valence_band_top_eV": {"+1": -2.29, "0": null, "-1": 6.65}, "formation_energy_with_fermi_level_in_mid_gap_eV": 0.74, "growth_for_these_energies": {"favours_the_defect": "most", "chemical_potentials_from_elements_at_0_K_eV": {"Si": -0.94, "B": -0.4}, "in_equilibrium_with": ["solid Ca₃(BO₃)₂ from the Materials Project", "solid La₂₆O₂₇(BO₃)₈ from the Materials Project", "solid Ca₃La₃(BO₃)₅ from the Materials Project", "solid LaB₆ from the Materials Project", "solid CaLa₄Si₃O₁₃ from the Materials Project"]}, "unpaired_electrons": {"+1": 0, "0": 1, "-1": 0}}, "ground_state": {"method": "r²SCAN", "program": "our DFT code", "energy_above_hull_meV_per_atom": 1, "magnetic_order": "none"}, "notes_on_the_results": {"notes": ["Charges from +1 to −1 were calculated, in a supercell of 72 atoms whose images lie 9.8 Å apart. There, at one mean-value k-point, away from Γ, VASP relaxed ten defect structures with PBEsol, and then, with r²SCAN, the best at each charge that the defect held. A relaxation stops, often at its first step in the second functional, once it is predicted to gain under 4 meV more in the first or 8 meV in the second, and that gain is counted. One that runs out of steps may have up to 50 meV left. The size correction (after Kumagai and Oba) uses a static permittivity of 8.8 to 14.7 by axis. Of two sites it is on the one that is lowest at a charge of +1, by 1.39 eV in PBEsol. Its other charges were started only there, and on another site its levels may differ.", "Aligned by the mean electrostatic potential, HSE06's valence-band top lies 0.78 eV below r²SCAN's, and its conduction-band bottom 0.33 eV above r²SCAN's, whose gap is 4.95 eV with the supercell's settings. Unless it is said below, a deep level stays put while those edges move, so its depth changes by that edge's shift.", "At a charge of +1, it has 4 O at 1.60 to 1.72 Å, where B had 3 O at 1.38 Å, and lies 0.6 Å off the site, and one O atom has moved 0.9 Å towards the defect's site. At a charge of −1, it has 3 O at 1.67 to 1.71 Å, where B had 3 O at 1.38 Å, and lies 0.3 Å off the site. At a charge of 0 the defect has the localised electron. 28% of its orbital is on one B, with 18% on one La and 32% in all on three O nearby. The B's 3 bonds to O, of 1.35 to 1.46 Å, lengthen by 0.06 Å. The B moves 0.28 Å out of the plane of those three.", "These energies put the crystal 1 meV per atom above its competing phases of other formulas, which is within the functional's error, so it is taken as level with them, which narrows the chemical potentials' range or fixes them.", "The following capture's numbers are only for information, and aren't settled, since the energy of one of its two charges isn't. At a charge of 0 the defect can capture a hole from the valence-band top, which frees 4.44 eV. The atoms then move, by 2.8 amu^½ Å in mass-weighted distance, and give 1.98 eV to phonons, so the emission peaks at 2.46 eV. Of that relaxation, 0.43 eV is the correction for the cell's size, mostly for the ions' polarisation beyond it. The motion and its forces are only those within the cell. By the forces that set off that motion, the phonons' mean energy is 91 meV, and so the Huang–Rhys factor is 22. That makes the band 1.00 eV wide at half its height in the cold, and 1.03 eV at 300 K. The two states' parabolas cross 0.76 eV up, which is the classical barrier to capture without light. Any error in HSE06's gap passes into these energies.", "Much of the conduction-band bottom lies on La, whose 4f levels r²SCAN misplaces, so the defect's levels are less sure than usual.", "At a charge of 0 the electron is loosely trapped. In our tests such ones came out up to 1.1 eV deeper than in HSE06, so that charge's energy and levels aren't settled.", "These numbers aren't settled, and are only for information. The charges that came out stable are +1, 0 and −1. With the Fermi level at the valence-band top, the formation energy came out at 2.16 eV at a charge of 0. A localised carrier's energy is from an orbital of the distorted cell without it, and moves with its band edge from r²SCAN to HSE06. Counted from the valence-band top, the runs put the level (+1/0) at 4.45 eV and the level (0/−1) at 4.49 eV.", "O₂ is taken as no richer than at 1000 K and 1 bar, and all else is at 0 K. With the Fermi level less than 2.29 eV above the valence-band top its energy is below zero, so it would form until it had pushed the Fermi level back. The supercell's shape and volume were held, and the strain around this Si reaches its images, so the formation energies may be too high or too low.", "Only the nearest neighbours are listed, so longer bonds may be left out. HSE06 often makes so wide a gap too narrow, by a few tenths of an eV or, in the widest, by over 2 eV, so levels may lie further from one edge or both than is given, and one just inside the true gap may be missed. The edges' error also passes into the formation energies of charged states, and of those with a shallow or localised carrier."], "on_the_method": {"known_error": "Twenty donors' levels were 0.15 eV from measured ones on average, but the seven deeper than 0.1 eV were 0.4 off and the worst 1.4; formation energies were 0.5 eV off for Schottky and Frenkel pairs, nearly all in halides, and a like calculation of neutral oxygen vacancies was 0.8 eV off."}}, "run_times": {"this_property": ["Our DFT code, r²SCAN single point (18 atoms, 48 k-points): 15 s on 4 vCPUs (AMD EPYC).", "Our DFT code, HSE06 single point (18 atoms, 24 k-points): 41 s on 16 vCPUs (AMD EPYC).", "Our DFT code, r²SCAN single point with band energies (18 atoms, 81 k-points, bands at 4 k-points): 18 s on 4 vCPUs (AMD EPYC).", "Our DFT code, r²SCAN DFPT Γ-point phonons, permittivity and Born charges with their ground state (18 atoms, 48 k-points, further k-points of its own for the field's response): 48 s on 16 vCPUs (AMD EPYC).", "pydefect, finite-size charge corrections, 15 runs: 2 to 4 s each on 4 vCPUs, summing to 42 s.", "Its runs, timed or not, include those on the perfect crystal, and any on an element, but not those behind its hull of competing phases."]}}